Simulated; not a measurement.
{"formula": "Y6Mg5Bi", "space_group": "Immm", "property": "surface energy and work function", "of": {"face": "(0 1 1)", "termination": "half a plane of Bi, with Y at 0.57 Å beneath it as cut"}, "method": {"name": "r²SCAN on a slab", "program": "dft", "known_error": "In our r²SCAN tests, work functions were 0.2 eV too low on average and up to 0.7 (37 faces of 16 crystals), and five elements' mean surface energies within 21% of measurement; compounds' are untested."}, "notes": ["The surface stress is rough: in our test on one face of a metal, it went from 0.8 to 1.9 N/m with the mesh and the thickness.", "The cut leaves half of one plane on each side, and a face that ends in a whole plane can have very different values.", "The cut breaks 16.6 Y–Mg (3.29 to 3.39 Å), 10.3 Y–Y (3.78 to 3.80 Å), 8.3 Y–Bi (3.30 to 3.31 Å) and 2.1 Mg–Bi (3.76 Å) bonds per nm², for the two new faces together.", "The slab is bare and stoichiometric. A learned potential (PET-OMat) chose its cut and starting positions, from which r²SCAN relaxed it. A reconstruction may have been missed, and no other thickness was tried.", "The values leave out spin–orbit coupling."], "values": {"surface_energy_J_per_m2": 1.04, "work_function_eV": 3.13, "tensile_surface_stress_averaged_over_directions_N_per_m": 0.3, "outer_atoms_move_out_from_slab_middle_A": {"Bi": -0.33}}, "structure": {"cell": {"a": 5.404, "b": 7.518, "c": 16.225}, "sites": [["Y", "4g", 0, 0.2474, 0], ["Y", "8l", 0, 0.2513, 0.3323], ["Mg", "2b", 0, 0.5, 0.5], ["Mg", "4i", 0, 0, 0.1662], ["Mg", "4j", 0.5, 0, 0.3267], ["Bi", "2c", 0.5, 0.5, 0]], "relaxed_in": "r²SCAN", "starting_structure": "a calculated one from the Alexandria database", "slab": {"atoms": 48, "thickness_A": 13.6, "surface_cell": {"a": 5.4, "b": 17.88, "gamma": 90.0}}}, "ground_state": {"method": "r²SCAN", "program": "dft", "energy_above_hull_meV_per_atom": 36, "magnetic_order": "none"}, "notes_on_the_results": {"notes": ["Another cut of this face gives 1.02 J/m², as the mean of its two sides.", "Another cut of this face gives 1.05 J/m², as the mean of its two sides."]}, "run_times": {"this_property": ["The learned potential PET-OMat, first guess at the structure, which DFT may not use (12 atoms): 12 s on 4 vCPUs (AMD EPYC).", "The learned potential PET-OMat, screening and relaxations of candidate slabs, 3 runs (at most 112 atoms): from 34 s (1 face) to 3.5 min (15 faces) on 16 vCPUs (AMD EPYC), summing to 4.9 min.", "r²SCAN relaxation in a fixed cell, 5 runs (cell with vacuum): from 29 s (24 atoms, 28 k-points, 4 steps) to 76 s (48 atoms, 21 k-points, 6 steps) on 16 vCPUs, summing to 4.4 min.", "r²SCAN single point, 9 runs: from 24 s (12 atoms, 600 k-points) to 1.8 min (48 atoms, 32 k-points, cell with vacuum) on 16 vCPUs, summing to 8.9 min.", "Together these used 4.8 vCPU-hours.", "These runs were for 5 cuts of its faces together."]}}